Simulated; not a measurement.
{"formula": "Ni2Cu7Zn3", "space_group": "I4/mmm", "property": "orbital make-up of the electronic states", "method": {"name": "r²SCAN, with Löwdin's projections of the states", "program": "our DFT code", "known_error": "In our tests on 61 crystals, our DFT code and VASP agreed within 0.05 eV on a centre and 1 point on a share nine times in ten, but another choice of orbitals often changes a share by 10 to 60% of itself, and typically moves a centre by 0.1 eV, or by 0.3 for an early metal's d and 0.7 for a metal's p."}, "notes": ["Our DFT code projects the states on free atoms' orbitals, made orthogonal by Löwdin's method, and our own script averages over energy, so counts and shares are approximate.", "A shell's centre is the mean energy of the middle 80% of its filled states, over all its element's atoms, and its marks are the means around their 10% and 90% points. Its count includes its share of the bonds, so a formally empty shell has one too.", "In our tests against measurement (in arXiv:1505.05245 and arXiv:2007.11150), r²SCAN put the d states of Zn and Cd 1.6 to 3.2 eV too high.", "Energies are from the Fermi level, and states are counted down to −12 eV, or −17 for Zn 3d. A shell may have gaps between its marks, so its centre is a mean and needn't be a level. Weight in a distant band can pull a mark far out, and the centre too.", "Densities of states are of both spins, and are converged to about 5%, except beside narrow peaks and in dips. Those at the Fermi level are averaged over about 0.1 eV, so beside a steep edge they take in its tail."], "caution": "Some of these results are doubtful; see the notes after them.", "structure": {"cell": {"a": 3.594, "c": 21.664}, "sites": [["Ni", "4e", 0, 0, 0.3333], ["Cu", "2a", 0, 0, 0], ["Cu", "4d", 0, 0.5, 0.25], ["Cu", "8g", 0, 0.5, 0.0843], ["Zn", "2b", 0, 0, 0.5], ["Zn", "4e", 0, 0, 0.1677]], "relaxed_in": "r²SCAN", "starting_structure": "a calculated one from the Alexandria database"}, "values": {"filled_shells": {"Ni 3d": {"electrons_per_atom": 9.0, "centre_eV": -1.48, "lower_mark_eV": -3.5, "upper_mark_eV": -0.7}, "Cu 3d": {"electrons_per_atom": 9.8, "centre_eV": -3.2, "lower_mark_eV": -4.5, "upper_mark_eV": -1.9}, "Zn 3d": {"electrons_per_atom": 10.0, "centre_eV": -7.62, "lower_mark_eV": -7.9, "upper_mark_eV": -6.9}}, "states_at_the_fermi_level_per_eV_per_atom": 0.35, "mean_states_per_eV_per_atom_in_ranges_from_the_fermi_level": {"−1.5 to 0 eV": 1.06, "−0.3 to 0 eV": 0.4, "0 to 0.3 eV": 0.32, "0 to 1.5 eV": 0.29}, "shares_at_the_fermi_level_percent": {"Ni 3d": 32, "Cu 3d": 15, "Zn 3d": 1, "the rest": 52}, "states_at_the_fermi_level_per_eV_per_atom_of_its_element": {"Ni 3d": 0.68, "Cu 3d": 0.093, "Zn 3d": 0.011}}, "ground_state": {"method": "r²SCAN", "program": "our DFT code", "energy_above_hull_meV_per_atom": 33, "magnetic_order": "none"}, "notes_on_the_results": {"notes": ["Within 1.5 eV of the Fermi level the density of states, per eV and atom and averaged over about 0.1 eV, is highest (2.20) at −1.15 eV. It stays above half of that from −1.43 to −0.78 eV. Within 1.5 eV of the Fermi level it is lowest (0.27) at +1.20 eV.", "The rest of the states lies in shells that aren't named, such as most elements' outer s, or in no orbital, as between the atoms. At the Fermi level it is so large that the named shells are a poor description. Most metals' empty p shells aren't projected on, so their neighbours' counts and shares take in part of that weight."]}, "run_times": {"this_property": ["Our DFT code, r²SCAN single point with density of states (12 atoms, 10×10×10 k-mesh, 19×19×19 k-mesh for the density of states): 46 s on 16 vCPUs (AMD EPYC)."]}}